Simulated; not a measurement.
{"material": "amorphous Y₀.₇Al₀.₃O₁.₀₉N₀.₂₇ on GaSb", "family": "amorphous insulators on silicon, germanium and other cubic channels", "design": {"channel": "GaSb", "host": "Y", "guest": "Al", "share": 0.3, "nitrogen": 0.2}, "what": "one periodic stack of amorphous Y₀.₇Al₀.₃O₁.₀₉N₀.₂₇ and GaSb(001), with two interfaces", "formula": "Al21Ga48Y48N21O84Sb40", "method": "A stack is periodic, with two abrupt interfaces on GaSb(001), and has no native oxide, interlayer, hydrogen or fixed charge. Both of the channel's faces end in Ga. The insulator has just enough extra anions to take the electrons of the faces' cut bonds. The insulator was melted and quenched between the faces by the learned potential PET-MAD, with every mass set to 25 u, under restraints that keep the channel whole, its back bonds free of anions, the anions apart and the film unpolarised. Then r²SCAN relaxed it for up to about eight steps at one k-point, with the channel's inner planes held, and lined up the two sides by the potentials at their atoms. The insulator's edges are medians over 6 cells of the glass alone, which PET-MAD quenched and r²SCAN relaxed. They are from PBE0 with 1/ε∞ of exact exchange, in one snapshot of PET-MAD's zero-point and 300 K vibrations. The channel's edges are HSE06's at r²SCAN's lattice, with the valence edge raised as spin–orbit coupling raises r²SCAN's. The code is our DFT code, but for the channel's lattice and spin–orbit shift and the glass's ε∞, which are VASP's.", "check_against_measurements": {"summary": "This method failed its check, against internal photoemission from one group on 12 channels and photoemission from seven groups on silicon. Between channels, a change in the insulator's conduction edge over the channel's valence edge was 0.68 eV off (root mean square), where 0.5 was allowed and predicting no change gives 0.70. A change of insulator was 0.69 eV off for electrons, against 0.64, and 0.87 for holes, against 0.92. Without silica, both were about twice as far off as predicting no change. Against internal photoemission, the conduction edges of insulators other than silica lay 0.5 eV too low on silicon, on average, and 0.5 eV too high on germanium. Barriers for holes were 0.7 eV too high on average, and Al₂O₃'s and HfO₂'s on silicon 0.9 to 2.3 eV too high. Nine of the alloy channels weren't compared, SiGe among them. The channel's gap, which the barrier for electrons subtracts, is unchecked, as are the density, the permittivity and the bonds.", "properties": {}}, "caveats": ["The potential feels no long-range field, and it sets where the ions near the interface end up, and so the interface's dipole. Melting eight pairs again in r²SCAN moved their mean barriers by up to 0.7 eV, and the standard errors leave that out.", "A stack has a gap if r²SCAN gives it over 0.3 eV at its one k-point. The others are averaged in, and the mean is unsound if they are the majority.", "By our own rule, a cell is partly crystallised if its cations' strongest Bragg peak is over half a perfect crystal's. Glassy ones have 0.15 to 0.4 of it, and some lie between.", "The hybrid's gaps of these glasses can miss those of real films by about 2 eV either way. Silica's is 9.9 eV against a measured 8.9 (Afanas'ev and Stesmans, 2000)."], "this_stack": {"electron_barrier_ev": 1.707, "hole_barrier_ev": 2.241, "r2scan_gap_at_one_k_point_ev": 1.076}, "mean_of_all_stacks": {"electron_barrier_ev": 1.93, "hole_barrier_ev": 2.015, "percent_with_a_gap": 100.0}, "partly_crystallised": false, "strongest_bragg_peak_of_the_cations": 0.228, "mean_atom_of_the_channel_faces": {"bonds_to_insulator_anions": 2.0, "bonds_to_insulator_cations": 0.312, "bonds_along_the_face": 0.0, "share_with_under_four_bonds": 0.125}, "largest_force_left_ev_angstrom": 0.05, "quench_ps": 13.8, "structure_from_learned_potential": {"lattice_angstrom": [[12.272, 0.0, 0.0], [0.0, 12.272, 0.0], [0.0, 0.0, 34.333]], "sites_fractional": [["Ga", 0.0245, 0.0541, 0.4628], ["Ga", 0.2171, 0.2456, 0.4558], ["Ga", 0.9705, 0.4634, 0.4514], ["Ga", 0.2625, 0.7807, 0.4443], ["Ga", 0.4706, 0.9733, 0.4546], ["Ga", 0.7723, 0.2587, 0.4455], ["Ga", 0.542, 0.5353, 0.4433], ["Ga", 0.7361, 0.7462, 0.4327], ["Sb", 0.1208, 0.3751, 0.4035], ["Sb", 0.3709, 0.1312, 0.411], ["Sb", 0.1196, 0.8976, 0.4066], ["Sb", 0.3762, 0.6277, 0.4044], ["Sb", 0.6337, 0.3778, 0.4006], ["Sb", 0.8871, 0.1231, 0.4041], ["Sb", 0.6124, 0.8895, 0.4], ["Sb", 0.8878, 0.6222, 0.4033], ["Ga", 0.0005, 0.2502, 0.3571], ["Ga", 0.2533, 0.0063, 0.3602], ["Ga", 0.0085, 0.7581, 0.3597], ["Ga", 0.251, 0.5013, 0.3586], ["Ga", 0.498, 0.2489, 0.3604], ["Ga", 0.7528, 0.0039, 0.3578], ["Ga", 0.4989, 0.7507, 0.3569], ["Ga", 0.7567, 0.504, 0.357], ["Sb", 0.125, 0.125, 0.3128], ["Sb", 0.375, 0.375, 0.3128], ["Sb", 0.125, 0.625, 0.3128], ["Sb", 0.375, 0.875, 0.3128], ["Sb", 0.625, 0.125, 0.3128], ["Sb", 0.875, 0.375, 0.3128], ["Sb", 0.625, 0.625, 0.3128], ["Sb", 0.875, 0.875, 0.3128], ["Ga", 0.0, 0.0, 0.2681], ["Ga", 0.25, 0.25, 0.2681], ["Ga", 0.0, 0.5, 0.2681], ["Ga", 0.25, 0.75, 0.2681], ["Ga", 0.5, 0.0, 0.2681], ["Ga", 0.75, 0.25, 0.2681], ["Ga", 0.5, 0.5, 0.2681], ["Ga", 0.75, 0.75, 0.2681], ["Sb", 0.125, 0.375, 0.2234], ["Sb", 0.375, 0.125, 0.2234], ["Sb", 0.125, 0.875, 0.2234], ["Sb", 0.375, 0.625, 0.2234], ["Sb", 0.625, 0.375, 0.2234], ["Sb", 0.875, 0.125, 0.2234], ["Sb", 0.625, 0.875, 0.2234], ["Sb", 0.875, 0.625, 0.2234], ["Ga", 0.0, 0.25, 0.1787], ["Ga", 0.25, 0.0, 0.1787], ["Ga", 0.0, 0.75, 0.1787], ["Ga", 0.25, 0.5, 0.1787], ["Ga", 0.5, 0.25, 0.1787], ["Ga", 0.75, 0.0, 0.1787], ["Ga", 0.5, 0.75, 0.1787], ["Ga", 0.75, 0.5, 0.1787], ["Sb", 0.125, 0.125, 0.134], ["Sb", 0.375, 0.375, 0.134], ["Sb", 0.125, 0.625, 0.134], ["Sb", 0.375, 0.875, 0.134], ["Sb", 0.625, 0.125, 0.134], ["Sb", 0.875, 0.375, 0.134], ["Sb", 0.625, 0.625, 0.134], ["Sb", 0.875, 0.875, 0.134], ["Ga", 0.0046, 0.9988, 0.0888], ["Ga", 0.2502, 0.246, 0.0902], ["Ga", 0.9938, 0.5097, 0.0872], ["Ga", 0.2493, 0.7481, 0.0851], ["Ga", 0.5114, 0.9919, 0.0879], ["Ga", 0.7488, 0.2495, 0.092], ["Ga", 0.4885, 0.5191, 0.0869], ["Ga", 0.7466, 0.7531, 0.0878], ["Sb", 0.1372, 0.3837, 0.0469], ["Sb", 0.3699, 0.1121, 0.0448], ["Sb", 0.127, 0.879, 0.0381], ["Sb", 0.3735, 0.6422, 0.0323], ["Sb", 0.6009, 0.3627, 0.0547], ["Sb", 0.8754, 0.1262, 0.0468], ["Sb", 0.6154, 0.8581, 0.0404], ["Sb", 0.8673, 0.6332, 0.0403], ["Ga", 0.0117, 0.2524, 0.0094], ["Ga", 0.3029, 0.9519, 0.9985], ["Ga", 0.9684, 0.7955, 0.9931], ["Ga", 0.2663, 0.4862, 0.9947], ["Ga", 0.4449, 0.2743, 0.0046], ["Ga", 0.7585, 0.985, 0.0069], ["Ga", 0.4048, 0.7433, 0.9547], ["Ga", 0.7095, 0.4038, 0.9941], ["Y", 0.3915, 0.5937, 0.8783], ["Y", 0.8248, 0.4997, 0.8639], ["O", 0.5974, 0.5653, 0.7656], ["Y", 0.742, 0.1446, 0.6335], ["Y", 0.8774, 0.5916, 0.9505], ["Y", 0.0239, 0.9232, 0.8361], ["Y", 0.9924, 0.8155, 0.7399], ["Y", 0.5661, 0.9305, 0.938], ["O", 0.3899, 0.0636, 0.6581], ["Al", 0.5979, 0.3799, 0.6009], ["Y", 0.5023, 0.0524, 0.8443], ["Y", 0.9767, 0.0699, 0.7102], ["Y", 0.2494, 0.0193, 0.7767], ["N", 0.0539, 0.1665, 0.5722], ["O", 0.0862, 0.4008, 0.7888], ["O", 0.9957, 0.2135, 0.7521], ["Y", 0.7389, 0.5314, 0.7281], ["O", 0.8176, 0.14, 0.5726], ["Y", 0.7447, 0.8659, 0.6819], ["O", 0.4963, 0.3171, 0.6305], ["O", 0.8753, 0.8498, 0.8038], ["O", 0.315, 0.0739, 0.8626], ["Y", 0.2087, 0.0259, 0.6712], ["Y", 0.1072, 0.4013, 0.92], ["Al", 0.6541, 0.1763, 0.9454], ["O", 0.1273, 0.632, 0.5512], ["Y", 0.3086, 0.8906, 0.8813], ["N", 0.1483, 0.3541, 0.6133], ["Y", 0.2012, 0.5325, 0.5019], ["Y", 0.4312, 0.1153, 0.598], ["O", 0.3471, 0.7071, 0.7535], ["O", 0.3163, 0.7437, 0.5812], ["Al", 0.6452, 0.6361, 0.5734], ["Y", 0.0495, 0.4836, 0.6485], ["O", 0.5839, 0.5261, 0.5997], ["Y", 0.2261, 0.4303, 0.8272], ["Y", 0.1741, 0.2982, 0.5516], ["Al", 0.8718, 0.8689, 0.9256], ["Y", 0.418, 0.2694, 0.7852], ["O", 0.9373, 0.3211, 0.6357], ["O", 0.8469, 0.1591, 0.6845], ["O", 0.4388, 0.7125, 0.6765], ["Y", 0.1722, 0.2942, 0.74], ["N", 0.3332, 0.976, 0.5778], ["N", 0.5123, 0.4593, 0.8997], ["N", 0.8947, 0.5439, 0.6131], ["Al", 0.6389, 0.5819, 0.8144], ["O", 0.4111, 0.4139, 0.8293], ["Y", 0.1239, 0.6653, 0.9069], ["Y", 0.6636, 0.877, 0.5908], ["Y", 0.9295, 0.5831, 0.5474], ["Y", 0.5349, 0.5781, 0.6608], ["O", 0.0634, 0.921, 0.6904], ["O", 0.0205, 0.6734, 0.7984], ["Y", 0.7734, 0.0579, 0.8799], ["Y", 0.418, 0.5671, 0.7825], ["O", 0.7037, 0.6298, 0.6763], ["O", 0.2667, 0.356, 0.4927], ["O", 0.2087, 0.5083, 0.8849], ["Al", 0.5341, 0.3868, 0.8543], ["Y", 0.7426, 0.957, 0.779], ["Y", 0.7276, 0.2843, 0.8055], ["O", 0.2511, 0.2229, 0.8024], ["O", 0.6039, 0.908, 0.8166], ["Y", 0.1484, 0.0311, 0.5377], ["Y", 0.9001, 0.3162, 0.7068], ["O", 0.6001, 0.0627, 0.5867], ["O", 0.1529, 0.5299, 0.9606], ["O", 0.6015, 0.0865, 0.9004], ["O", 0.9772, 0.5214, 0.902], ["O", 0.0756, 0.1408, 0.659], ["O", 0.2812, 0.6017, 0.8225], ["Y", 0.9081, 0.2242, 0.5289], ["Y", 0.2029, 0.7481, 0.7971], ["Y", 0.6195, 0.7754, 0.8643], ["Y", 0.4666, 0.8453, 0.7688], ["N", 0.9669, 0.7519, 0.9385], ["Y", 0.6754, 0.0755, 0.5288], ["N", 0.7679, 0.6434, 0.8304], ["Y", 0.0662, 0.7812, 0.6508], ["N", 0.3806, 0.8998, 0.9571], ["Y", 0.7037, 0.4016, 0.512], ["Al", 0.2338, 0.8668, 0.591], ["N", 0.1116, 0.9018, 0.7782], ["Al", 0.6678, 0.7083, 0.5058], ["O", 0.7635, 0.8019, 0.4837], ["O", 0.4851, 0.9033, 0.8812], ["Y", 0.4206, 0.382, 0.5276], ["N", 0.5255, 0.698, 0.9243], ["O", 0.2437, 0.8495, 0.6461], ["O", 0.598, 0.4781, 0.9678], ["O", 0.5333, 0.2545, 0.9552], ["O", 0.8529, 0.3823, 0.4677], ["Y", 0.0107, 0.2555, 0.8148], ["N", 0.7366, 0.218, 0.4963], ["O", 0.8567, 0.6614, 0.7513], ["Al", 0.2416, 0.6206, 0.5836], ["O", 0.2951, 0.7205, 0.9137], ["N", 0.5775, 0.7509, 0.5462], ["Al", 0.8461, 0.4009, 0.6069], ["O", 0.8538, 0.9394, 0.7273], ["O", 0.5811, 0.3349, 0.5537], ["O", 0.0938, 0.0927, 0.8338], ["O", 0.7197, 0.3429, 0.6236], ["O", 0.1758, 0.6164, 0.6307], ["O", 0.4475, 0.2638, 0.7149], ["O", 0.8695, 0.3369, 0.8374], ["Al", 0.874, 0.7028, 0.8007], ["O", 0.7706, 0.3559, 0.7506], ["O", 0.0888, 0.9113, 0.598], ["O", 0.6586, 0.4425, 0.834], ["O", 0.3411, 0.2558, 0.5691], ["O", 0.3712, 0.8607, 0.47], ["Al", 0.2108, 0.1659, 0.8494], ["N", 0.126, 0.1585, 0.4872], ["O", 0.8004, 0.9677, 0.6307], ["O", 0.3379, 0.8811, 0.8126], ["O", 0.4489, 0.0886, 0.7797], ["O", 0.832, 0.4228, 0.9608], ["O", 0.1489, 0.2884, 0.8675], ["N", 0.0984, 0.6767, 0.71], ["O", 0.5668, 0.4282, 0.6981], ["Y", 0.4933, 0.0727, 0.7145], ["O", 0.778, 0.2103, 0.913], ["O", 0.6147, 0.9328, 0.7329], ["Y", 0.4089, 0.8503, 0.534], ["O", 0.7847, 0.9279, 0.5467], ["Y", 0.277, 0.6486, 0.6916], ["O", 0.8942, 0.4941, 0.6984], ["O", 0.8497, 0.3844, 0.5549], ["O", 0.1474, 0.8107, 0.862], ["Al", 0.6008, 0.5677, 0.9267], ["O", 0.3755, 0.9336, 0.7223], ["O", 0.5536, 0.2521, 0.8319], ["O", 0.7379, 0.5863, 0.9124], ["N", 0.3632, 0.4938, 0.672], ["O", 0.2044, 0.1168, 0.7259], ["O", 0.7284, 0.7107, 0.6056], ["O", 0.0787, 0.399, 0.7048], ["O", 0.6318, 0.6531, 0.4593], ["N", 0.5172, 0.6514, 0.8337], ["Y", 0.42, 0.8738, 0.6574], ["Al", 0.8757, 0.8653, 0.5112], ["O", 0.731, 0.5915, 0.5326], ["O", 0.5261, 0.99, 0.5043], ["O", 0.0333, 0.4817, 0.5015], ["N", 0.9669, 0.994, 0.5094], ["O", 0.9903, 0.2698, 0.9561], ["Al", 0.553, 0.2937, 0.6783], ["O", 0.7645, 0.1044, 0.8171], ["O", 0.5922, 0.8818, 0.648], ["Al", 0.8148, 0.6457, 0.6414], ["O", 0.8879, 0.7575, 0.662], ["Al", 0.4903, 0.392, 0.946], ["O", 0.1824, 0.6983, 0.4803], ["Al", 0.1041, 0.7536, 0.5215], ["Y", 0.3203, 0.398, 0.6189], ["Y", 0.9259, 0.9953, 0.5836], ["O", 0.9214, 0.9632, 0.8905], ["Al", 0.0539, 0.237, 0.6215], ["O", 0.8641, 0.9094, 0.9767], ["Al", 0.4079, 0.4094, 0.7116], ["O", 0.7301, 0.878, 0.9077], ["O", 0.6127, 0.1669, 0.6772], ["Y", 0.0167, 0.549, 0.7444], ["N", 0.3276, 0.4139, 0.7558], ["O", 0.5369, 0.4637, 0.4902], ["Al", 0.8475, 0.2831, 0.9498], ["N", 0.3051, 0.4956, 0.5602], ["N", 0.3646, 0.3805, 0.9751], ["N", 0.9576, 0.7514, 0.5262], ["O", 0.6704, 0.0485, 0.9691], ["O", 0.1951, 0.8582, 0.5343], ["O", 0.7384, 0.2521, 0.982]]}, "structure_after_r2scan": {"lattice_angstrom": [[12.272, 0.0, 0.0], [0.0, 12.272, 0.0], [0.0, 0.0, 34.333]], "sites_fractional": [["Ga", 0.0156, 0.0519, 0.4579], ["Ga", 0.213, 0.2405, 0.4538], ["Ga", 0.965, 0.4601, 0.4507], ["Ga", 0.2638, 0.7757, 0.4441], ["Ga", 0.4706, 0.9682, 0.4554], ["Ga", 0.7662, 0.257, 0.445], ["Ga", 0.5391, 0.5325, 0.4435], ["Ga", 0.7332, 0.7438, 0.4338], ["Sb", 0.1181, 0.3744, 0.4032], ["Sb", 0.3704, 0.1282, 0.4118], ["Sb", 0.1204, 0.8945, 0.4068], ["Sb", 0.3758, 0.6263, 0.4039], ["Sb", 0.6313, 0.3778, 0.4004], ["Sb", 0.8818, 0.1259, 0.4023], ["Sb", 0.6121, 0.8871, 0.4003], ["Sb", 0.8849, 0.6221, 0.4039], ["Ga", 0.0002, 0.2505, 0.3563], ["Ga", 0.2529, 0.0051, 0.3602], ["Ga", 0.0079, 0.7571, 0.3598], ["Ga", 0.2496, 0.5, 0.3585], ["Ga", 0.4963, 0.2474, 0.3604], ["Ga", 0.751, 0.0019, 0.3574], ["Ga", 0.4985, 0.7498, 0.3567], ["Ga", 0.7561, 0.5033, 0.357], ["Sb", 0.125, 0.125, 0.3128], ["Sb", 0.375, 0.375, 0.3128], ["Sb", 0.125, 0.625, 0.3128], ["Sb", 0.375, 0.875, 0.3128], ["Sb", 0.625, 0.125, 0.3128], ["Sb", 0.875, 0.375, 0.3128], ["Sb", 0.625, 0.625, 0.3128], ["Sb", 0.875, 0.875, 0.3128], ["Ga", 0.0, 0.0, 0.2681], ["Ga", 0.25, 0.25, 0.2681], ["Ga", 0.0, 0.5, 0.2681], ["Ga", 0.25, 0.75, 0.2681], ["Ga", 0.5, 0.0, 0.2681], ["Ga", 0.75, 0.25, 0.2681], ["Ga", 0.5, 0.5, 0.2681], ["Ga", 0.75, 0.75, 0.2681], ["Sb", 0.125, 0.375, 0.2234], ["Sb", 0.375, 0.125, 0.2234], ["Sb", 0.125, 0.875, 0.2234], ["Sb", 0.375, 0.625, 0.2234], ["Sb", 0.625, 0.375, 0.2234], ["Sb", 0.875, 0.125, 0.2234], ["Sb", 0.625, 0.875, 0.2234], ["Sb", 0.875, 0.625, 0.2234], ["Ga", 0.0, 0.25, 0.1787], ["Ga", 0.25, 0.0, 0.1787], ["Ga", 0.0, 0.75, 0.1787], ["Ga", 0.25, 0.5, 0.1787], ["Ga", 0.5, 0.25, 0.1787], ["Ga", 0.75, 0.0, 0.1787], ["Ga", 0.5, 0.75, 0.1787], ["Ga", 0.75, 0.5, 0.1787], ["Sb", 0.125, 0.125, 0.134], ["Sb", 0.375, 0.375, 0.134], ["Sb", 0.125, 0.625, 0.134], ["Sb", 0.375, 0.875, 0.134], ["Sb", 0.625, 0.125, 0.134], ["Sb", 0.875, 0.375, 0.134], ["Sb", 0.625, 0.625, 0.134], ["Sb", 0.875, 0.875, 0.134], ["Ga", 0.0056, 0.998, 0.0883], ["Ga", 0.2508, 0.2441, 0.09], ["Ga", 0.9938, 0.5088, 0.0876], ["Ga", 0.2504, 0.7444, 0.0845], ["Ga", 0.5112, 0.9912, 0.0879], ["Ga", 0.7491, 0.2484, 0.0917], ["Ga", 0.4907, 0.515, 0.0867], ["Ga", 0.7477, 0.7513, 0.0881], ["Sb", 0.1346, 0.3809, 0.0467], ["Sb", 0.3678, 0.1067, 0.0442], ["Sb", 0.1216, 0.8707, 0.0377], ["Sb", 0.374, 0.6343, 0.0324], ["Sb", 0.5959, 0.3543, 0.054], ["Sb", 0.8724, 0.1217, 0.0461], ["Sb", 0.6122, 0.8523, 0.0411], ["Sb", 0.8626, 0.6248, 0.0407], ["Ga", 0.0079, 0.2507, 0.0092], ["Ga", 0.2999, 0.9414, 0.9995], ["Ga", 0.9617, 0.7855, 0.9936], ["Ga", 0.2622, 0.4787, 0.9942], ["Ga", 0.4401, 0.2658, 0.0027], ["Ga", 0.7558, 0.9788, 0.0067], ["Ga", 0.4032, 0.7354, 0.9538], ["Ga", 0.7055, 0.3951, 0.9939], ["Y", 0.3884, 0.5853, 0.8769], ["Y", 0.8216, 0.4905, 0.8629], ["O", 0.595, 0.5637, 0.7645], ["Y", 0.7365, 0.1418, 0.6337], ["Y", 0.8771, 0.5799, 0.95], ["Y", 0.0221, 0.9143, 0.8357], ["Y", 0.9895, 0.8064, 0.7393], ["Y", 0.5625, 0.9226, 0.9382], ["O", 0.3822, 0.0501, 0.6583], ["Al", 0.595, 0.3729, 0.6008], ["Y", 0.4994, 0.046, 0.8442], ["Y", 0.9737, 0.0614, 0.7095], ["Y", 0.2493, 0.0061, 0.772], ["N", 0.049, 0.1579, 0.5697], ["O", 0.0829, 0.3895, 0.7882], ["O", 0.9891, 0.2047, 0.7521], ["Y", 0.7391, 0.5263, 0.7289], ["O", 0.8168, 0.1358, 0.5728], ["Y", 0.7415, 0.8608, 0.6826], ["O", 0.4929, 0.3088, 0.63], ["O", 0.8742, 0.8404, 0.8033], ["O", 0.3124, 0.0659, 0.8626], ["Y", 0.1971, 0.01, 0.6678], ["Y", 0.1079, 0.3916, 0.9189], ["Al", 0.6503, 0.167, 0.9442], ["O", 0.1235, 0.6226, 0.5499], ["Y", 0.3053, 0.8833, 0.8799], ["N", 0.1478, 0.338, 0.6136], ["Y", 0.1965, 0.5228, 0.5007], ["Y", 0.4328, 0.1053, 0.5989], ["O", 0.3453, 0.6982, 0.7519], ["O", 0.3084, 0.7296, 0.5798], ["Al", 0.6413, 0.6302, 0.5743], ["Y", 0.0474, 0.4707, 0.6486], ["O", 0.5799, 0.519, 0.6002], ["Y", 0.2234, 0.4221, 0.8256], ["Y", 0.1754, 0.2848, 0.5507], ["Al", 0.8686, 0.8587, 0.9258], ["Y", 0.4145, 0.2595, 0.7844], ["O", 0.9341, 0.3131, 0.6341], ["O", 0.8411, 0.1532, 0.6849], ["O", 0.4371, 0.7067, 0.6708], ["Y", 0.1669, 0.2814, 0.7397], ["N", 0.3573, 0.9462, 0.5845], ["N", 0.51, 0.4525, 0.8988], ["N", 0.8928, 0.5382, 0.6128], ["Al", 0.6357, 0.5762, 0.8135], ["O", 0.4085, 0.4061, 0.8284], ["Y", 0.1228, 0.6554, 0.9072], ["Y", 0.6631, 0.8738, 0.5917], ["Y", 0.9273, 0.5794, 0.5466], ["Y", 0.5299, 0.5668, 0.6615], ["O", 0.0554, 0.9083, 0.6889], ["O", 0.0192, 0.6628, 0.798], ["Y", 0.7719, 0.0471, 0.8794], ["Y", 0.4152, 0.558, 0.7808], ["O", 0.6998, 0.6146, 0.6761], ["O", 0.2631, 0.3465, 0.492], ["O", 0.2059, 0.5008, 0.8836], ["Al", 0.5308, 0.3786, 0.8535], ["Y", 0.7408, 0.9483, 0.7796], ["Y", 0.7236, 0.2757, 0.8052], ["O", 0.2482, 0.2048, 0.7999], ["O", 0.603, 0.9022, 0.8178], ["Y", 0.1224, 0.0217, 0.5317], ["Y", 0.8949, 0.3083, 0.7074], ["O", 0.6025, 0.0612, 0.5873], ["O", 0.1509, 0.524, 0.9591], ["O", 0.6, 0.0787, 0.9], ["O", 0.9743, 0.5087, 0.9017], ["O", 0.0595, 0.1199, 0.6536], ["O", 0.2801, 0.5934, 0.8213], ["Y", 0.9037, 0.2214, 0.5275], ["Y", 0.2007, 0.7397, 0.797], ["Y", 0.614, 0.7685, 0.8646], ["Y", 0.465, 0.8343, 0.7694], ["N", 0.9642, 0.7415, 0.9389], ["Y", 0.6774, 0.0695, 0.529], ["N", 0.7664, 0.6338, 0.8292], ["Y", 0.059, 0.7656, 0.6502], ["N", 0.38, 0.8907, 0.9585], ["Y", 0.6996, 0.3976, 0.5118], ["Al", 0.2319, 0.8565, 0.5895], ["N", 0.1096, 0.8923, 0.7776], ["Al", 0.6652, 0.7034, 0.5067], ["O", 0.7602, 0.7984, 0.485], ["O", 0.4811, 0.8959, 0.8814], ["Y", 0.4177, 0.372, 0.5269], ["N", 0.5256, 0.6906, 0.9241], ["O", 0.2365, 0.8314, 0.6464], ["O", 0.5946, 0.469, 0.9672], ["O", 0.5287, 0.2459, 0.9537], ["O", 0.8496, 0.3768, 0.4672], ["Y", 0.005, 0.2458, 0.8146], ["N", 0.7334, 0.2133, 0.4961], ["O", 0.8569, 0.655, 0.7506], ["Al", 0.235, 0.6073, 0.5829], ["O", 0.2937, 0.7119, 0.9134], ["N", 0.5746, 0.7449, 0.5472], ["Al", 0.8431, 0.3954, 0.6062], ["O", 0.8509, 0.9323, 0.7276], ["O", 0.5785, 0.3302, 0.5533], ["O", 0.0853, 0.0851, 0.835], ["O", 0.7174, 0.3372, 0.623], ["O", 0.1679, 0.6041, 0.6292], ["O", 0.4305, 0.2507, 0.7127], ["O", 0.8646, 0.329, 0.8368], ["Al", 0.8736, 0.6938, 0.8004], ["O", 0.7672, 0.3505, 0.751], ["O", 0.0918, 0.9099, 0.5982], ["O", 0.6537, 0.4354, 0.8326], ["O", 0.341, 0.2418, 0.5683], ["O", 0.372, 0.8558, 0.4699], ["Al", 0.2071, 0.1543, 0.8478], ["N", 0.1186, 0.1531, 0.4836], ["O", 0.7982, 0.9642, 0.632], ["O", 0.3356, 0.8713, 0.8128], ["O", 0.4531, 0.0826, 0.7789], ["O", 0.8338, 0.4124, 0.9637], ["O", 0.1503, 0.28, 0.8657], ["N", 0.0944, 0.6669, 0.7085], ["O", 0.5526, 0.4147, 0.6998], ["Y", 0.4887, 0.0561, 0.7135], ["O", 0.7788, 0.199, 0.9127], ["O", 0.6119, 0.9192, 0.7341], ["Y", 0.4108, 0.8374, 0.5341], ["O", 0.7885, 0.9218, 0.5492], ["Y", 0.2747, 0.6494, 0.6889], ["O", 0.8923, 0.4857, 0.6983], ["O", 0.8461, 0.3799, 0.5542], ["O", 0.1454, 0.8011, 0.8614], ["Al", 0.5982, 0.5588, 0.9263], ["O", 0.3657, 0.9282, 0.7268], ["O", 0.5498, 0.2432, 0.8323], ["O", 0.7362, 0.572, 0.9124], ["N", 0.3537, 0.4872, 0.6719], ["O", 0.1838, 0.1026, 0.7226], ["O", 0.7227, 0.7051, 0.6069], ["O", 0.0733, 0.3861, 0.7047], ["O", 0.6289, 0.65, 0.46], ["N", 0.5135, 0.6455, 0.8325], ["Y", 0.4158, 0.866, 0.647], ["Al", 0.8738, 0.861, 0.5118], ["O", 0.7282, 0.5872, 0.5333], ["O", 0.5265, 0.9849, 0.5052], ["O", 0.0271, 0.4779, 0.5006], ["N", 0.9561, 0.9908, 0.5045], ["O", 0.9894, 0.2614, 0.9555], ["Al", 0.5401, 0.2824, 0.6788], ["O", 0.7666, 0.0964, 0.8167], ["O", 0.5902, 0.8861, 0.6489], ["Al", 0.81, 0.6369, 0.6418], ["O", 0.8812, 0.7498, 0.6625], ["Al", 0.487, 0.3842, 0.9448], ["O", 0.1873, 0.6926, 0.481], ["Al", 0.1063, 0.7467, 0.5213], ["Y", 0.3175, 0.3885, 0.6184], ["Y", 0.9244, 0.9951, 0.588], ["O", 0.9186, 0.9509, 0.8901], ["Al", 0.0474, 0.2261, 0.6195], ["O", 0.8595, 0.899, 0.977], ["Al", 0.3965, 0.3993, 0.7111], ["O", 0.7271, 0.8686, 0.9077], ["O", 0.6056, 0.1588, 0.6774], ["Y", 0.0155, 0.54, 0.7438], ["N", 0.3201, 0.4038, 0.7562], ["O", 0.532, 0.4587, 0.4901], ["Al", 0.8451, 0.2729, 0.95], ["N", 0.2994, 0.4825, 0.5597], ["N", 0.3607, 0.3736, 0.9739], ["N", 0.9595, 0.7488, 0.5259], ["O", 0.666, 0.0402, 0.969], ["O", 0.195, 0.8559, 0.5347], ["O", 0.7318, 0.2443, 0.9806]]}, "definitions": "The barrier for holes is the channel's valence edge less the insulator's, and that for electrons is the insulator's conduction edge less the channel's. By our own rule, the glass's valence edge passes over one filled level for every 20 anions, which in oxides usually puts it 0.2 to 0.7 eV under the highest, and with nitrogen can put it further. Its conduction edge passes over up to as many empty levels that are spread over fewer than ten atoms.", "run_times": ["r²SCAN and HSE06 on the channel's crystal in our DFT code (8 atoms): 64 s on 16 vCPUs (AMD EPYC).", "melt, quench and vibrations of the glass with PET-MAD, 6 runs (104 atoms): 1,314 to 2,002 s each on 4 vCPUs (AMD EPYC, Intel Xeon).", "r²SCAN relaxation of the glass in our DFT code, 6 runs (104 atoms): 103 to 409 s each on 16 vCPUs (AMD EPYC, Intel Xeon).", "levels of the glass in our DFT code, once with HSE06 and twice with dielectric-dependent PBE0, 6 runs (104 atoms): 169 to 601 s each on 16 vCPUs (AMD EPYC, Intel Xeon).", "melt and quench of the insulator on the channel with PET-MAD, 10 runs (262 atoms): 1,198 to 1,635 s each on 16 vCPUs (AMD EPYC).", "r²SCAN relaxation of the stack in our DFT code, 10 runs (262 atoms): 307 to 799 s each on 16 vCPUs (AMD EPYC, Intel Xeon)."]}